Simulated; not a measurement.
{"formula": "TiNiAu2", "space_group": "Pmmn", "property": "Bader charges", "method": {"name": "r²SCAN, with Bader's analysis of the density", "program": "our DFT code", "known_error": "In our tests on over 100 crystals, our DFT code's and VASP's mean charges of an element differed by 0.01 e in the median, and by about 0.3 e at most, in perchlorates, where our DFT code's match a calculation with all the electrons."}, "notes": ["A Bader charge is not an oxidation state: in a salt it's usually smaller, and in an alloy it also counts how the atoms share the space.", "Our own script averages the atoms' charges, and gives any maximum of the density on a bond between two like atoms of a non-metal or metalloid to those atoms.", "Electrons between the atoms, as in an electride, count as an atom's unless the density has a maximum there.", "The values leave out spin–orbit coupling."], "caution": "The crystal's structure or ground state is in some doubt; see the notes after the results.", "values": {"mean_charges_e": {"Ti": 1.56, "Ni": -0.13, "Au": -0.72}, "mean_basin_volumes_Å3": {"Ti": 9.6, "Ni": 12.7, "Au": 19.0}}, "structure": {"origin_choice": 2, "cell": {"a": 4.578, "b": 5.414, "c": 4.864}, "sites": [["Ti", "2a", 0.25, 0.25, 0.1439], ["Ni", "2b", 0.25, 0.75, 0.1471], ["Au", "4e", 0.25, 0.5015, 0.6678]], "relaxed_in": "r²SCAN", "starting_structure": "a calculated one from the Alexandria database"}, "ground_state": {"method": "r²SCAN", "program": "our DFT code", "energy_above_hull_meV_per_atom": 72, "magnetic_order": "antiferromagnetic", "kind_of_order_is_decided_in_this_method": false}, "notes_on_the_results": {"notes": ["The remaining notes are on the crystal's structure and ground state.", "The magnetic order is undecided, since the lowest states are too close to rank with confidence. Only some starts reach its moments, and DFT often gives such a metal moments that the real one lacks, so this one's may not be real."]}, "run_times": {"this_property": ["Our DFT code, r²SCAN single point with Bader charges (16 atoms, 392 k-points, spin-polarised): 49 s on 16 vCPUs (AMD EPYC)."]}}